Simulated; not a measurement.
{"formula": "Rb3Na2CuF9", "space_group": "P-3m1", "property": "electric field gradients and quadrupole couplings", "method": {"name": "r²SCAN", "program": "dft", "known_error": "In our tests on 74 crystals, none a known magnet or with a U, 83 quadrupole couplings lay typically 10% from the measured ones, but small ones can be far off, and in four salts with nearly degenerate d orbitals Fe's Mössbauer splittings were mostly 1.6 to 3 times too large."}, "notes": ["The gradients are for atoms at rest. Vzz is the tensor's principal value of largest size. A coupling is the size of eQVzz/h, for the isotope's tabulated quadrupole moment Q (Stone, IAEA, INDC(NDS)-0833, 2021). A site's number counts its element's sites in the structure's order.", "The gradients are those of the magnetic state, whose order, uneven filling of the orbitals or slight distortion can give a site a gradient or an asymmetry that the structure's symmetry forbids. Where it makes a site's atoms differ, the largest is given. An NQR line leaves out the hyperfine field of that order, which would split it.", "The remaining notes are on the crystal's structure and ground state.", "Without a U, r²SCAN can turn an insulating oxide or halide with moments into a metal.", "r²SCAN can give a metal moments that are too large, or that the real one lacks, and can choose the wrong order."], "caution": "Some of these results are doubtful; see the notes after them.", "values": {"sites": {"Rb1": {"Vzz_1e21_V_per_m2": 1.84, "asymmetry": 0.0, "isotope": "87Rb", "quadrupole_coupling_size_MHz": 5.94, "highest_NQR_line_MHz": 2.97}, "Rb2": {"Vzz_1e21_V_per_m2": 0.08, "asymmetry": 0.0, "isotope": "87Rb", "quadrupole_coupling_size_MHz": 0.25, "highest_NQR_line_MHz": 0.125}, "Na": {"Vzz_1e21_V_per_m2": -0.29, "asymmetry": 0.0, "isotope": "23Na", "quadrupole_coupling_size_MHz": 0.728, "highest_NQR_line_MHz": 0.364}, "Cu": {"Vzz_1e21_V_per_m2": -0.07, "asymmetry": 0.0, "Vzz_axis": "along c", "isotope": "63Cu", "quadrupole_coupling_size_MHz": 0.392, "highest_NQR_line_MHz": 0.196}, "F1": {"Vzz_1e21_V_per_m2": 11.4, "asymmetry": 0.15}, "F2": {"Vzz_1e21_V_per_m2": 14.2, "asymmetry": 0.0}}}, "structure": {"cell": {"a": 5.916, "c": 7.499}, "sites": [["Rb", "1a", 0, 0, 0], ["Rb", "2d", "1/3", "2/3", 0.3227], ["Na", "2d", "1/3", "2/3", 0.8106], ["Cu", "1b", 0, 0, 0.5], ["F", "3e", 0.5, 0, 0], ["F", "6i", 0.1503, 0.8497, 0.6442]], "relaxed_in": "r²SCAN", "starting_structure": "a calculated one from the Alexandria database"}, "ground_state": {"method": "r²SCAN", "program": "dft", "energy_above_hull_meV_per_atom": 34, "magnetic_order": "ferromagnetic"}, "notes_on_the_results": {"notes": ["By Löwdin's projections, Cu's d orbitals hold 8.76 electrons, and dxy + dx²−y² − (dxz + dyz)/2 − dz² is 0.00, with z along the axis of Vzz. These counts move charge from anions to cations, so they compare only between sites with like neighbours, and to about 0.03 electron. A positive imbalance makes Vzz more positive, but uneven p orbitals, which aren't counted, often outweigh it.", "At Rb1, Rb2, Na, F1 and F2, a coarser mesh of k-points may change the gradient by up to a quarter, or by 0.04 × 10²¹ V/m² where it is small.", "The remaining notes are on the crystal's structure and ground state.", "The ground state's Fermi level lies less than 0.1 eV below a gap of about 1.9 eV, with 1 hole between them for every 15 atoms."]}, "run_times": {"this_property": ["r²SCAN single point with electric field gradients, 2 runs (15 atoms, spin-polarised): 66 s (972 k-points) and 66 s (525 k-points) on 16 vCPUs (Intel Xeon).", "r²SCAN single point (15 atoms, 525 k-points, spin-polarised): 29 s on 16 vCPUs (Intel Xeon).", "Together these used 43 vCPU-minutes."]}}